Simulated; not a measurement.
{"formula": "BaSbO3", "space_group": "C2/m", "property": "spin–orbit splittings at the band edges", "method": {"name": "r²SCAN with spin–orbit coupling", "program": "dft", "known_error": "In our tests on 11 semiconductors with no atom heavier than tellurium, r²SCAN's split-off energies were typically 5% under the measured ones (in Carrier and Wei, arXiv:cond-mat/0403409), while its gaps are usually too narrow, and its spin splittings have had only one test against measurement (Sakano et al., arXiv:1205.3005)."}, "notes": ["The bands, and so the gap, were made self-consistent with spin–orbit coupling, with no atom moved.", "The crystal has an inversion, which with time reversal keeps every level twofold, so no band's spins are split.", "Coordinates of k are in the reciprocal axes of the conventional cell."], "structure": {"cell": {"a": 10.383, "b": 5.991, "c": 6.014, "beta": 125.34}, "sites": [["Ba", "4i", 0.2497, 0, 0.749], ["Sb", "2a", 0, 0, 0], ["Sb", "2d", 0, 0.5, 0.5], ["O", "4i", 0.264, 0, 0.2296], ["O", "8j", 0.0176, 0.2631, 0.2822]], "relaxed_in": "r²SCAN", "starting_structure": "a calculated one from the Open Quantum Materials Database"}, "values": {"r²SCAN_gap_without_the_coupling_eV": 1.04, "r²SCAN_gap_with_the_coupling_eV": 1.01, "valence_top_at": "zone-boundary point k = (0.5, 0.5, −0.5)", "conduction_bottom_at": "zone-boundary point k = (0, 0, 0.5)", "valence_spin_splitting_meV": 0, "valence_spin_splitting_coefficient_α_eV_Å": 0, "conduction_spin_splitting_meV": 0, "conduction_spin_splitting_coefficient_α_eV_Å": 0}, "measured": ["Measured on BaSbO3 (breathing-distorted cubic perovskite, Fm-3m): smallest direct gap 2.54 eV (powder, 300 K, diffuse reflectance spectroscopy)."], "ground_state": {"method": "r²SCAN", "program": "dft", "energy_above_hull_meV_per_atom": 69, "magnetic_order": "none"}, "notes_on_the_results": {"notes": ["Without the coupling, neither edge is a threefold level that lies clear of the other bands, so no split-off energy is given.", "The remaining notes are on the crystal's structure and ground state.", "At its size, the gap in r²SCAN is typically 20 to 40% too narrow, by our tests, and can be under half the real one."]}, "run_times": {"this_property": ["r²SCAN+SOC single point with band energies (10 atoms, 4×4×4 k-mesh, with a search for the band edges over many further k-points): 11 s on 16 vCPUs (AMD EPYC)."]}}